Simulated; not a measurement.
{"formula": "RbNdHgTe3", "space_group": "Cmcm", "property": "band gap", "method": {"name": "HSE06, without phonons or spin–orbit coupling, but for the values that name the coupling", "program": "our DFT code", "known_error": "In our tests on six semiconductors with 4f electrons in the core, HSE06's gap was narrower than the measured one, mostly an edge of absorption, by 0.35 eV on average and by up to 0.6."}, "notes": ["Real 4f levels can lie within the gap, and absorb light below it.", "The remaining notes are on the crystal's structure and ground state.", "Nd is calculated as trivalent, with its 4f electrons held in the core, so their moment and levels are left out. Its PAW file is pslibrary's, regenerated with an added f projector that was set by agreement with VASP.", "The ground state's values with spin–orbit coupling are our DFT code's without it, plus the changes that VASP finds in r²SCAN, since our DFT code can't add it with our PAW files that hold 4f electrons in the core."], "caution": "The crystal's structure or ground state is in some doubt; see the notes after the results.", "structure": {"cell": {"a": 4.549, "b": 15.953, "c": 11.922}, "sites": [["Rb", "4c", 0, 0.2472, 0.25], ["Nd", "4a", 0, 0, 0], ["Hg", "4c", 0, 0.5407, 0.25], ["Te", "4c", 0, 0.9266, 0.25], ["Te", "8f", 0, 0.3651, 0.5518]], "relaxed_in": "r²SCAN+rVV10", "starting_structure": "a calculated one, made by putting other elements into a structure from the Materials Project or the Crystallography Open Database and relaxing it with the learned potential PET-OMat"}, "values": {"band_gap_eV": 1.63, "gap_type": "direct", "valence_top_at": "Γ", "conduction_bottom_at": "Γ", "least_direct_gap_eV": 1.63, "band_gap_with_spin_orbit_eV": 1.41, "least_direct_gap_with_spin_orbit_eV": 1.41}, "ground_state": {"method": "r²SCAN+rVV10", "program": "our DFT code", "energy_above_hull_meV_per_atom": 0, "band_gap_eV": 1.21, "band_gap_with_spin_orbit_eV": 0.99, "magnetic_order_without_4f_moments": "none"}, "notes_on_the_results": {"notes": ["The gap with spin–orbit coupling is HSE06's, less the 0.22 eV that the coupling takes from the gap in VASP's r²SCAN on this structure. That is only an estimate, and may be too wide, since VASP's band edges weren't searched for. The least direct gap with it is estimated in the same way. The coupling can't be added in our DFT code, since our PAW files with 4f electrons in the core are only scalar-relativistic.", "The remaining notes are on the crystal's structure and ground state.", "The ground state's band edges weren't searched for again with spin–orbit coupling, so its gap with that may be too wide."]}, "run_times": {"this_property": ["Our DFT code, HSE06 single point (12 atoms, 48 k-points): 2.0 min on 32 vCPUs (Intel Xeon)."]}}